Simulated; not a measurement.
{"molecule": "InMe2(dmae)", "what": "The cross section and rate for the ionisation of (2-dimethylaminoethoxo)dimethylindium by electrons, with its polarisability, in the gas", "formula": "C6H16InNO", "ligands": {"Me": "methyl", "dmae": "2-dimethylaminoethoxo"}, "about": "Each species is calculated as one molecule in vacuum, in its lowest form found. Molecules are chosen to fill series, and some have never been made.", "series": ["The ions of MMe2(dmae), in the gas", "The ions of InMe2X, in the gas", "The ions of InMeₙ(dmae), in the gas"], "method": {"structure": "The lowest form found of the neutral, a singlet, from starts that the learned potential OrbMol-v2 proposed. It was relaxed in ωB97X-D3(BJ), in PySCF.", "cross_section": "The binary-encounter-Bethe (BEB) model of Kim and Rudd (Phys. Rev. A 50, 3954), a formula with no fitted constant, on the binding and kinetic energies of Hartree–Fock orbitals from PySCF 2.15.1. Those are in def2-TZVP. The level with the largest share (65%) of the orbital that ωB97X-D3(BJ)'s ion lacks is moved to ωB97M-V's vertical ionisation energy, as is any that lies above that, and the others keep Hartree–Fock's energies, which are often too deep. The rates depend strongly on those levels, so they're rougher than the peak. It's the total over all the ions that a collision gives, but leaves out excitation followed by autoionisation. Orbitals of like energies are listed together. Atoms beyond Ne have that basis uncontracted, and SBKJC core potentials, after Huo and Kim (Chem. Phys. Lett. 319, 576). Ionisation from those cores is left out.", "on_G₀W₀'s_levels": "The same sum, on ωB97X-D3(BJ)'s orbitals in that basis, with their binding energies from PySCF's G₀W₀ (density-fitted, by analytic continuation), and with no level moved. Each estimates a band of the photoelectron spectrum, without spin–orbit coupling, though beyond about 20 eV a real band often breaks up into satellites. Levels that DFT puts deeper than 40 eV only keep DFT's energies, and are marked so. A level's make-up is Löwdin's, in the free atoms' orbitals.", "dipole_and_polarisability": "ωB97M-V without its VV10 term, in PySCF, with all electrons in x2c-TZVPPall and diffuse functions. The polarisability is the electronic part alone, from the dipole in small static fields."}, "checks_against_measurements": ["On 13 measured peak cross sections of main-group molecules (etchants, CO2 and halides of Si, Ga, Ge and Sn), BEB on Hartree–Fock's levels is off by a mean of 1.54 Å² (20.6%), and it misses the limits that were set beforehand (20% in values, 50% in their differences, and 85% of those with the right sign). Its mean signed error is -9.8%, and its largest is 3.71 Å². Its differences between related molecules are 38% off, and 10 of the 11 that are clearly not zero have the right sign. On those 13, BEB on G₀W₀'s levels is off by 22.7%, and misses the limits too. On 7 more (alcohols, oxides of nitrogen and C2H2), which are too few to judge, the two are off by 12.5% and 20.6%, or 16.1% and 19.5% with a rough value for SiMe4.", "The rates, and the cross sections away from the peak, aren't checked.", "On 240 measured photoelectron bands up to 20 eV, of 50 small closed-shell molecules with no metal (matched in order), G₀W₀ is off by a mean of 0.24 eV (1.6%) and at most 1.0 eV, which passes the limit of 3% that was set beforehand. On 58 measured first bands of closed shells, many with heavy atoms, G₀W₀ is off by a mean of 0.15 eV (1.3%) and at most 0.5 eV, which passes the limit of 3% that was set beforehand. Radicals' aren't checked.", "On 16 measured polarisabilities (of hydrides, halides, three metallocenes and OsO4), ωB97M-V is off by a mean of 0.31 Å³ (3.6%), which passes the limit of 6% that was set beforehand, as do its trends. It had no case like this one, so this counts as unchecked."], "vertical_ionisation_energy_eV": {"ωB97M-V": 8.25, "PBE0-D3(BJ)": 7.89, "r²SCAN-D4": 7.67, "B2GP-PLYP-D3(BJ)": 8.34}, "Hartree–Fock_orbitals_[binding_eV,kinetic_eV,electrons]": [[9.4, 38.9, 2, "moved to the ionisation energy"], [10.3, 48.6, 2], [10.6, 46.3, 2], [11.2, 47.5, 2], [12.6, 37.0, 2], [13.9, 35.2, 2], [14.2, 31.1, 6], [14.3, 27.1, 4], [14.9, 31.7, 2], [15.0, 39.3, 2], [15.7, 28.6, 2], [15.9, 32.7, 2], [16.4, 32.9, 2], [17.7, 33.5, 2], [18.4, 29.7, 2], [18.8, 28.7, 2], [21.5, 41.0, 2], [24.0, 42.1, 6], [26.7, 95.5, 6], [26.8, 83.5, 2], [26.9, 114.7, 4], [27.4, 59.6, 2], [34.1, 59.7, 2], [34.9, 54.4, 2], [96.1, 89.6, 6], [143.3, 59.7, 2], [305.9, 436.0, 12], [424.7, 601.9, 2], [557.1, 794.5, 2]], "BEB_cross_section_Å²": {"10 eV": 0.328, "12 eV": 1.05, "15 eV": 2.75, "20 eV": 7.49, "30 eV": 14.9, "50 eV": 21.6, "70 eV": 23.4, "100 eV": 23.2, "200 eV": 18.9, "500 eV": 11.4, "1000 eV": 6.99}, "its_peak": {"eV": 80, "Å²": 23.5}, "BEB_rate_coefficient_for_Maxwellian_electrons_m³_per_s": {"kT = 2 eV": {"value": 6e-16, "with_the_methods'_highest_and_lowest_ionisation_energies": [5.8e-16, 7.6e-16]}, "kT = 3 eV": {"value": 4.4e-15, "with_the_methods'_highest_and_lowest_ionisation_energies": [4.3e-15, 5e-15]}, "kT = 5 eV": {"value": 2.8e-14, "with_the_methods'_highest_and_lowest_ionisation_energies": [2.8e-14, 3e-14]}, "kT = 10 eV": {"value": 1.5e-13, "with_the_methods'_highest_and_lowest_ionisation_energies": [1.5e-13, 1.5e-13]}}, "on_G₀W₀'s_levels": {"G₀W₀_levels_[binding_eV,kinetic_eV,electrons,make-up]": [[8.5, 52.3, 2, "54% O 2p, 31% C 2p"], [9.1, 55.8, 2, "64% O 2p"], [9.5, 37.4, 2, "53% C 2p, 22% O 2p"], [10.0, 45.6, 2, "46% N 2p, 21% C 2p"], [11.7, 40.8, 2, "41% C 2p"], [12.9, 35.0, 2, "54% C 2p, 30% H 1s"], [13.2, 32.8, 4, "52% C 2p, 32% H 1s"], [13.4, 27.9, 6, "56% C 2p, 36% H 1s"], [13.8, 38.5, 2, "41% C 2p, 25% O 2p"], [14.0, 31.1, 2, "55% C 2p, 37% H 1s"], [14.7, 30.9, 4, "57% C 2p, 30% H 1s"], [15.1, 33.2, 2, "54% C 2p, 25% H 1s"], [16.3, 34.8, 2, "47% C 2p, 21% H 1s"], [17.0, 29.8, 4, "50% C 2p, 20% H 1s"], [19.2, 42.9, 2, "28% H 1s, 27% C 2p"], [21.1, 49.2, 2, "29% H 1s, 29% C 2s"], [21.2, 45.9, 4, "40% C 2s, 34% H 1s"], [23.1, 115.3, 6, "92% In 4d"], [23.3, 102.5, 4, "82% In 4d"], [23.8, 40.4, 2, "45% C 2s, 29% H 1s"], [23.9, 47.9, 2, "41% C 2s"], [28.8, 65.7, 2, "51% O 2s"], [29.6, 48.5, 2, "36% N 2s, 26% C 2s"], [83.9, 89.8, 6, "100% In 4p", "DFT's"], [127.0, 60.5, 2, "99% In 4s", "DFT's"], [279.9, 435.5, 12, "99% C 1s", "DFT's"], [393.6, 601.4, 2, "100% N 1s", "DFT's"], [520.8, 793.9, 2, "100% O 1s", "DFT's"]], "BEB_cross_section_Å²": {"10 eV": 0.385, "12 eV": 1.42, "15 eV": 3.87, "20 eV": 9.49, "30 eV": 17.9, "50 eV": 25.1, "70 eV": 26.8, "100 eV": 26.3, "200 eV": 21.3, "500 eV": 12.7, "1000 eV": 7.77}, "its_peak": {"eV": 76, "Å²": 26.9}, "BEB_rate_coefficient_for_Maxwellian_electrons_m³_per_s": {"kT = 2 eV": 7.7e-16, "kT = 3 eV": 5.7e-15, "kT = 5 eV": 3.5e-14, "kT = 10 eV": 1.8e-13}, "agreement": "Its first level, at 8.48 eV, is 3% above ωB97M-V's vertical ionisation energy. Its peak is 14% above that on Hartree–Fock's levels, and its rate at kT = 3 eV is 30% above theirs."}, "in_ωB97M-V": {"dipole_moment_D": 4.53, "mean_polarisability_Å³": 18.2}, "atoms_in_ωB97X-D3(BJ)_Å": "In 0.000 0.000 0.000; C -0.029 0.320 2.124; H -0.951 -0.090 2.563; H 0.835 -0.152 2.619; H 0.006 1.396 2.352; C 1.435 0.606 -1.477; H 1.457 1.703 -1.571; H 1.163 0.191 -2.460; H 2.454 0.272 -1.224; O -1.879 -0.202 -0.819; C -2.321 -1.515 -0.878; C -1.178 -2.488 -1.192; N -0.068 -2.340 -0.222; C 1.186 -2.887 -0.750; C -0.393 -2.955 1.070; H -2.824 -1.835 0.063; H -3.078 -1.643 -1.678; H -1.523 -3.541 -1.216; H -0.775 -2.234 -2.184; H 1.102 -3.972 -0.944; H 1.996 -2.721 -0.025; H 1.447 -2.375 -1.686; H 0.417 -2.757 1.787; H -1.317 -2.520 1.471; H -0.526 -4.048 0.967", "run_times": ["ωB97X-D3(BJ) relaxations of a neutral species, with its vibrations, and its single points in four functionals and with spin–orbit coupling, and its ions at that structure, its Hartree–Fock orbitals and its dipole in small fields, in PySCF (25 atoms): 838 s on 16 vCPUs (AMD EPYC).", "ωB97X-D3(BJ) single points of a neutral and its cation, with the neutral's Hartree–Fock orbitals and G0W0 levels, in PySCF (25 atoms): 291 s on 16 vCPUs (AMD EPYC)."]}